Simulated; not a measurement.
{"formula": "BaPd2Ga2", "space_group": "I4/mmm", "property": "Bader charges", "method": {"name": "r²SCAN, with Bader's analysis of the density", "program": "our DFT code", "known_error": "In our tests on over 100 crystals, our DFT code's and VASP's mean charges of an element differed by 0.01 e in the median, and by about 0.3 e at most, in perchlorates, where our DFT code's match a calculation with all the electrons."}, "notes": ["A Bader charge is not an oxidation state: in a salt it's usually smaller, and in an alloy it also counts how the atoms share the space.", "Our own script averages the atoms' charges, and gives any maximum of the density on a bond between two like atoms of a non-metal or metalloid to those atoms.", "Electrons between the atoms, as in an electride, count as an atom's unless the density has a maximum there."], "structure": {"cell": {"a": 4.455, "c": 11.149}, "sites": [["Ba", "2a", 0, 0, 0], ["Pd", "4d", 0, 0.5, 0.25], ["Ga", "4e", 0, 0, 0.3542]], "relaxed_in": "r²SCAN", "starting_structure": "a calculated one from the Alexandria database"}, "values": {"mean_charges_e": {"Ba": 1.29, "Pd": -0.72, "Ga": 0.07}, "mean_basin_volumes_Å3": {"Ba": 26.6, "Pd": 22.3, "Ga": 19.7}}, "ground_state": {"method": "r²SCAN", "program": "our DFT code", "energy_above_hull_meV_per_atom": 35, "magnetic_order": "none"}, "notes_on_the_results": {"notes": ["The remaining notes are on the crystal's structure and ground state.", "The crystal lies 35 meV per atom above another structure of this formula, one built by analogy with a form of BaPt₂Ga₂, in space group P2_1/c."]}, "run_times": {"this_property": ["Our DFT code, r²SCAN single point with Bader charges (5 atoms, 864 k-points): 23 s on 4 vCPUs (Intel Xeon)."]}}